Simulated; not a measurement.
{"what": "The passage of one W atom through monolayer 1H-MoS₂ with three empty S columns about one ring.", "series": ["Metals through monolayer 1H-MoS₂ with three empty S columns about one ring (the metal changes)", "W through openings in monolayer 1H-MoS₂ (the opening changes)"], "method": "Plane-wave PAW DFT in our DFT code, with a smooth cutoff about 450 eV, Gaussian smearing of 0.01 eV, a dipole correction and a search for lower electronic states at each minimum and top. Structures, and every value that names no other method, are from r²SCAN+rVV10 on Γ alone, at its own lattice constant. The values of HSE06+rVV10, rev-vdW-DF2, RPBE are single points at those structures, and not their own minima or saddles. HSE06's rVV10 has our DFT code's own fitted damping. RPBE has no dispersion. Each value under energies includes the change that r²SCAN+rVV10 gave on a Γ-centred 3×3 k-mesh. The periodic cell is neutral, with one guest, and the sheet free-standing, with no substrate, metal film or field. Energies are static, with no zero-point or thermal terms, and with collinear spin and no spin–orbit coupling.", "search": "The learned potential PET-MAD-S 1.6 proposed the structures: it dropped the atom on up to ten spots of each face (or of one, where they're alike) and put it at 16 random places in the sheet, all within 2.4 Å of the defect's middle, and relaxed 4 ways through, of which 2 had their minima relaxed in DFT. The minima and tops given here were then relaxed in r²SCAN+rVV10, with every atom free and the cell fixed, the tops by a climbing elastic band. The atom was also dropped into the widest channel in r²SCAN+rVV10 itself. The path is the lowest over all those hops, which may be joined through copies by symmetry. Hops that looked far lower than the highest weren't climbed. No path was tried on which the atom stays behind in place of one of the sheet's, so a lower route may exist.", "lab_check": "The barriers are unchecked, as we found no measured one for a metal's passage through a known opening. Against related measurements, mostly on supported sheets or bulk crystals, r²SCAN+rVV10 missed two of our marks. Taking a top under the free atom's energy plus 0.3 eV as passable, it gave 4 of 5 reported outcomes (3 of them inferred with DFT's help), but not the only one that was blocked, Au at bilayer silica. For K on graphene it gave a binding 46% (0.46 eV) stronger, and a height just over 7% lower, than those on graphite, against marks of 25% and 7%. It met our marks on 6 bond lengths in graphene's holes (1.2% off on average; 4 are EXAFS fits of N-doped carbon powders) and on adatoms' sites and magnetism (5 of 6 right, but not Co's site).", "known_errors": "The search can miss a lower path or minimum. A second one, with other random starts and twice the effort, moved 5 of 58 random cases' barriers by over 0.1 eV: one down by 0.4 eV (53%), and four up by 8 to 14%. Another learned potential led DFT to a barrier over 0.1 eV lower in 2 of 27 (by 4 to 5%), and to such a deeper minimum in 1 of 28 (by 7% of its binding). Cells about twice as large moved 10 barriers by 0.05 eV on average (1.5% of their mean, but 45% of the smallest), and their binding energies by up to 7%, though the cases that depend most on the k-mesh weren't among them. In 4 cases VASP, on the same structures, differed by up to 0.02 eV in the barrier (at most 8%) and up to 0.13 eV in the binding energy (29% of that one).", "definitions": "A minimum counts if the guest has pulled none of the sheet's atoms from its place and lies within 3.2 Å of the defect's axis, or else only where no other was found. A landing is the lowest such one that an atom dropped from that side relaxed into, which can lie within the sheet, or at which the proposed paths stopped at over 2.1 Å from the middle on that side, if the way from there has the same top. A barrier is the path's top over that landing, so it leaves out the energy to get away again afterwards. The binding energy is the free atom's and the empty sheet's, less that of the deepest minimum that counts, which needn't lie on the path. A height is over the sheet's middle plane, as that lies about the atom. The solid metal is bcc W.", "doubts": ["Some of these results are doubtful; see the notes after them."], "empty_sheet": {"cell": "Mo27S48", "unstrained_lattice_constant_A": 3.172, "faces_are_alike": true, "widest_straight_channel_radius_to_the_nuclei_A": 1.84, "cell_moment_muB": {"r²SCAN+rVV10": 2.0, "HSE06+rVV10": 2.0, "rev-vdW-DF2": 0.0, "RPBE": 2.0}, "highest_filled_and_lowest_empty_level_from_the_upper_vacuum_eV": {"r²SCAN+rVV10": [-5.76, -5.4], "HSE06+rVV10": [-6.04, -5.14]}, "about": "This is the lowest form that was found from starts near the plain cut. One whose atoms have hopped to other sites could be lower.", "largest_move_as_the_opening_relaxed_A": 0.34}, "free_atom_moment_muB": {"r²SCAN+rVV10": 6.0, "HSE06+rVV10": 6.0, "rev-vdW-DF2": 6.0, "RPBE": 6.0}, "outcome": "In r²SCAN+rVV10 the opening holds the atom 5.2 eV more tightly than the perfect sheet does, so getting away costs more than passing.", "energies": {"barrier_from_above_eV": {"r²SCAN+rVV10": 2.32, "HSE06+rVV10": 2.34, "rev-vdW-DF2": 2.1, "RPBE": 2.46}, "binding_energy_eV": {"r²SCAN+rVV10": 7.13, "HSE06+rVV10": 7.11, "rev-vdW-DF2": 7.9, "RPBE": 6.57}, "top_over_the_free_atom_eV": {"r²SCAN+rVV10": -4.82, "HSE06+rVV10": -4.77, "rev-vdW-DF2": -5.79, "RPBE": -4.11}, "deepest_minimum_over_the_solid_metal_eV": {"r²SCAN+rVV10": 1.22}, "top_over_the_solid_metal_eV": {"r²SCAN+rVV10": 3.54}, "deepest_minimum_over_an_adatom_on_the_perfect_sheet_eV": {"r²SCAN+rVV10": -5.21, "HSE06+rVV10": -5.27, "rev-vdW-DF2": -5.76, "RPBE": -5.26}, "top_over_an_adatom_on_the_perfect_sheet_eV": {"r²SCAN+rVV10": -2.89, "HSE06+rVV10": -2.93, "rev-vdW-DF2": -3.66, "RPBE": -2.8}}, "agreement": {"barrier_from_above": "The 4 functionals span 0.36 eV (16% of r²SCAN+rVV10's value), and agree on the sign.", "binding_energy": "The 4 functionals span 1.33 eV (19% of r²SCAN+rVV10's value), and agree on the sign.", "top_over_the_free_atom": "The 4 functionals span 1.68 eV (35% of r²SCAN+rVV10's value), and agree on the sign."}, "rates": {"about": "log₁₀ of the passages a second of an atom at the upper landing, by Arrhenius's law with an assumed, and not calculated, attempt frequency of 10¹³ per second. It leaves out getting away on the far side, and the atom's leaving by easier ways.", "at_100_C": {"r²SCAN+rVV10": -18.3, "HSE06+rVV10": -18.6, "rev-vdW-DF2": -15.4, "RPBE": -20.2, "spread_in_decades": 4.9}, "at_400_C": {"r²SCAN+rVV10": -4.4, "HSE06+rVV10": -4.5, "rev-vdW-DF2": -2.7, "RPBE": -5.4, "spread_in_decades": 2.7}}, "landing_from_above": {"height_A": 1.37, "nearest_neighbours_A": {"Mo": [2.42, 2.51, 2.51, 3.27], "S": [2.57]}, "guest_hirshfeld_moment_muB": 0.0, "guest_bader_charge_e": 0.24, "sheet_bonds_opened": ["Mo–Mo from 2.84 to 3.35 Å", "Mo–Mo from 2.81 to 3.34 Å", "Mo–Mo from 2.84 to 3.47 Å"], "largest_move_of_a_sheet_atom_A": 0.61, "cell_moment_muB": {"r²SCAN+rVV10": 0.0, "HSE06+rVV10": 0.0, "rev-vdW-DF2": 0.0, "RPBE": 0.0}, "highest_filled_and_lowest_empty_level_from_the_upper_vacuum_eV": {"r²SCAN+rVV10": [-5.61, -4.8], "HSE06+rVV10": [-5.9, -4.7]}}, "top_of_the_path": {"height_A": 0.0, "nearest_neighbours_A": {"Mo": [2.31, 2.33, 2.33, 3.08]}, "guest_hirshfeld_moment_muB": 0.33, "guest_bader_charge_e": 0.11, "sheet_bonds_opened": ["Mo–Mo from 2.81 to 3.93 Å", "Mo–Mo from 2.84 to 4.07 Å"], "largest_move_of_a_sheet_atom_A": 0.92, "cell_moment_muB": {"r²SCAN+rVV10": 0.0, "HSE06+rVV10": 0.0, "rev-vdW-DF2": 0.0, "RPBE": 0.0}, "highest_filled_and_lowest_empty_level_from_the_upper_vacuum_eV": {"r²SCAN+rVV10": [-5.82, -5.38], "HSE06+rVV10": [-6.11, -5.34]}, "energy_of_bending_the_sheet_alone_eV": 1.65}, "lower_minimum_with_an_atom_of_the_sheet_out_of_its_place": {"under_the_deepest_that_counts_eV": 0.23, "height_A": -0.22, "from_the_axis_A": 1.71, "nearest_neighbours_A": {"S": [2.36, 2.37], "Mo": [2.52, 2.54, 2.75, 3.08, 3.31]}, "sheet_bonds_opened": ["Mo–Mo from 2.84 to 3.62 Å", "Mo–S from 2.31 to 3.23 Å", "Mo–S from 2.31 to 4.40 Å", "Mo–Mo from 2.81 to 3.33 Å"], "sheet_bonds_made": ["Mo–S from 4.70 to 2.56 Å"]}, "path": {"about": "From above to below, in r²SCAN+rVV10, without the finer mesh. Energies count from the landing from above, and the images' include the smearing's entropy.", "steps": [{"minimum_eV": 0.0, "height_A": 1.37, "nearest_neighbours_A": {"Mo": [2.42, 2.51, 2.51, 3.27], "S": [2.57]}}, {"hop": "climbed", "top_eV": 0.04, "images_height_A": [1.37, 1.36, 1.34, 1.35, 1.37], "images_eV": [0.0, 0.02, 0.04, 0.04, 0.0], "images_cell_moment_muB": [0, 0, 0, 0, 0]}, {"minimum_eV": 0.0, "height_A": 1.37, "nearest_neighbours_A": {"Mo": [2.42, 2.51, 2.52, 3.28], "S": [2.57]}}, {"hop": "climbed", "top_eV": 2.06, "images_height_A": [1.37, 1.03, 0.46, 0.0, -0.38, -0.93, -1.37], "images_eV": [0.0, 0.57, 1.92, 2.06, 1.91, 0.91, 0.0], "images_cell_moment_muB": [0, 0, 0, 0, 0, 0, 0]}, {"minimum_eV": 0.0, "height_A": -1.37, "nearest_neighbours_A": {"Mo": [2.42, 2.51, 2.52, 3.28], "S": [2.57]}}, {"hop": "a copy of another by symmetry", "top_eV": 0.04, "images_height_A": [-1.37, -1.35, -1.34, -1.36, -1.37], "images_eV": [0.0, 0.04, 0.04, 0.02, 0.0], "images_cell_moment_muB": [0, 0, 0, 0, 0]}, {"minimum_eV": 0.0, "height_A": -1.37, "nearest_neighbours_A": {"Mo": [2.42, 2.51, 2.51, 3.27], "S": [2.57]}}], "crosses_this_far_from_the_axis_A": 1.6}, "structures": {"about": "Cartesian positions in Å, from r²SCAN+rVV10, of the guest and of 24 of the sheet's atoms about its way.", "cell": [[14.276, 8.242, 0.0], [-14.276, 8.242, 0.0], [0.0, 0.0, 17.0]], "empty": ["Mo 3.05 1.74 0.00", "S -3.13 3.54 1.55", "S -3.13 3.54 -1.55", "Mo 0.00 1.65 0.00", "Mo -1.56 4.42 0.00", "S 0.00 3.32 1.59", "S 0.00 3.32 -1.59", "Mo 1.56 4.42 0.00", "S 3.13 3.54 1.55", "S 3.13 3.54 -1.55", "Mo -3.07 -3.56 0.00", "S -1.51 -4.49 1.54", "S -1.51 -4.49 -1.54", "Mo 0.00 -3.51 0.00", "Mo -1.57 -0.68 0.00", "Mo 1.57 -0.68 0.00", "S 2.95 -1.66 1.58", "S 2.95 -1.66 -1.58", "Mo -4.66 -0.88 0.00", "S -2.95 -1.66 1.58", "S -2.95 -1.66 -1.58", "S -4.67 0.93 1.55", "S -4.67 0.93 -1.55", "Mo -3.05 1.74 0.00"], "landing_from_above": ["W -1.12 0.97 1.28", "Mo 3.05 1.84 -0.03", "S -3.13 3.59 1.56", "S -3.15 3.60 -1.57", "Mo 0.46 1.70 -0.40", "Mo -1.57 4.46 -0.03", "S 0.07 3.25 1.43", "S 0.02 3.60 -1.73", "Mo 1.60 4.52 -0.07", "S 3.15 3.61 1.52", "S 3.20 3.62 -1.59", "Mo -3.09 -3.61 0.01", "S -1.54 -4.53 1.58", "S -1.52 -4.54 -1.52", "Mo 0.00 -3.57 0.03", "Mo -1.25 -1.14 -0.07", "Mo 1.23 -0.97 0.09", "S 2.87 -1.68 1.62", "S 2.82 -1.66 -1.51", "Mo -4.64 -0.88 0.00", "S -2.88 -1.71 1.56", "S -2.98 -1.75 -1.60", "S -4.69 0.93 1.55", "S -4.70 0.90 -1.58", "Mo -3.12 1.79 0.00"], "top_of_the_path": ["W -1.35 0.78 0.00", "Mo 3.19 1.90 0.00", "S -3.13 3.69 1.59", "S -3.13 3.69 -1.59", "Mo 0.71 1.86 0.00", "Mo -1.52 4.47 0.00", "S 0.14 3.53 1.59", "S 0.15 3.53 -1.59", "Mo 1.66 4.62 0.00", "S 3.23 3.68 1.57", "S 3.23 3.68 -1.57", "Mo -3.17 -3.74 0.00", "S -1.58 -4.63 1.57", "S -1.58 -4.63 -1.57", "Mo -0.06 -3.71 0.00", "Mo -1.25 -1.54 0.00", "Mo 1.31 -0.76 0.00", "S 2.81 -1.63 1.56", "S 2.82 -1.63 -1.56", "Mo -4.63 -0.92 0.00", "S -2.98 -1.89 1.59", "S -2.98 -1.89 -1.59", "S -4.76 0.87 1.59", "S -4.76 0.87 -1.59", "Mo -3.36 1.94 0.00"]}, "notes_on_the_results": {"doubts": ["The finer k-mesh moved r²SCAN+rVV10's barrier from 2.06 to 2.32 eV, so it probably depends on the cell's size too."]}, "run_times": ["relaxation with r²SCAN+rVV10 in our DFT code (3 atoms): 6 s on 8 vCPUs (AMD EPYC).", "starting structures, relaxed by the learned potential PET-MAD-S 1.6 (75 atoms): 55 s on 4 vCPUs (AMD EPYC).", "r²SCAN+rVV10 relaxations in our DFT code, with searches for lower electronic states, 23 runs (75 to 76 atoms): 356 to 1,198 s each on 16 vCPUs (AMD EPYC, Intel Xeon).", "a search for resting places and paths, by the learned potential PET-MAD-S 1.6 (76 atoms): 834 s on 8 vCPUs (AMD EPYC).", "r²SCAN+rVV10 climbing elastic band in our DFT code, with a search for lower electronic states at its top, 4 runs (76 atoms): 305 to 1,138 s each on 16 vCPUs (AMD EPYC, Intel Xeon).", "single points in our DFT code, with searches for lower electronic states, by r²SCAN+rVV10, rev-vdW-DF2, RPBE, 4 runs (1 to 76 atoms): 36 to 1,172 s each on 16 vCPUs (AMD EPYC).", "HSE06+rVV10 single point in our DFT code, started from r²SCAN+rVV10's, with searches for lower electronic states, 4 runs (1 to 76 atoms): 16 to 83 s each on one H200.", "single points in our DFT code, with searches for lower electronic states, by r²SCAN+rVV10 (75 atoms): 496 s on 16 vCPUs (AMD EPYC).", "r²SCAN+rVV10 relaxation of the solid metal in our DFT code (1 atoms): 9 s on 8 vCPUs (AMD EPYC)."]}